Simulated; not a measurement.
{"formula": "C16H10N2OS", "space_group": "P-1", "property": "electric field gradients and quadrupole couplings", "method": {"name": "r²SCAN+rVV10", "program": "dft", "known_error": "In our tests on 74 crystals, 83 quadrupole couplings of various elements lay typically 10% from the measured ones, and within 25% four times in five, though small ones can be far off."}, "notes": ["The gradients are for atoms at rest. Vzz is the tensor's principal value of largest size. A coupling is the size of eQVzz/h, for the isotope's tabulated quadrupole moment Q (Stone, IAEA, INDC(NDS)-0833, 2021). A site's number counts its element's sites in the structure's order.", "Our tests had no ²H, and no ¹⁴N in a molecule. Where water or a CH₃, NH₃ or NH₄ group turns, a measured coupling is an average, and can be far smaller."], "caution": "Some of these results are doubtful; see the notes after them.", "values": {"sites": {"C1": {"Vzz_1e21_V_per_m2": 2.63, "asymmetry": 0.2}, "C2": {"Vzz_1e21_V_per_m2": 2.31, "asymmetry": 0.63}, "C3": {"Vzz_1e21_V_per_m2": -1.99, "asymmetry": 0.8}, "C4": {"Vzz_1e21_V_per_m2": 2.99, "asymmetry": 0.14}, "C5": {"Vzz_1e21_V_per_m2": -1.38, "asymmetry": 0.07}, "C6": {"Vzz_1e21_V_per_m2": -1.74, "asymmetry": 0.17}, "C7": {"Vzz_1e21_V_per_m2": 1.64, "asymmetry": 0.75}, "C8": {"Vzz_1e21_V_per_m2": -2.73, "asymmetry": 0.19}, "C9": {"Vzz_1e21_V_per_m2": 2.93, "asymmetry": 0.16}, "C10": {"Vzz_1e21_V_per_m2": 3.13, "asymmetry": 0.09}, "C11": {"Vzz_1e21_V_per_m2": -3.67, "asymmetry": 0.16}, "C12": {"Vzz_1e21_V_per_m2": 3.18, "asymmetry": 0.09}, "C13": {"Vzz_1e21_V_per_m2": 3.13, "asymmetry": 0.27}, "C14": {"Vzz_1e21_V_per_m2": 2.52, "asymmetry": 0.24}, "C15": {"Vzz_1e21_V_per_m2": 2.74, "asymmetry": 0.11}, "C16": {"Vzz_1e21_V_per_m2": 3.51, "asymmetry": 0.07}, "H1": {"Vzz_1e21_V_per_m2": 2.89, "asymmetry": 0.06, "isotope": "2H", "quadrupole_coupling_size_MHz": 0.199, "highest_NQR_line_MHz": 0.152}, "H2": {"Vzz_1e21_V_per_m2": 2.88, "asymmetry": 0.07, "isotope": "2H", "quadrupole_coupling_size_MHz": 0.199, "highest_NQR_line_MHz": 0.152}, "H3": {"Vzz_1e21_V_per_m2": 2.87, "asymmetry": 0.07, "isotope": "2H", "quadrupole_coupling_size_MHz": 0.198, "highest_NQR_line_MHz": 0.152}, "H4": {"Vzz_1e21_V_per_m2": 2.85, "asymmetry": 0.06, "isotope": "2H", "quadrupole_coupling_size_MHz": 0.197, "highest_NQR_line_MHz": 0.151}, "H5": {"Vzz_1e21_V_per_m2": 2.88, "asymmetry": 0.07, "isotope": "2H", "quadrupole_coupling_size_MHz": 0.199, "highest_NQR_line_MHz": 0.153}, "H6": {"Vzz_1e21_V_per_m2": 2.85, "asymmetry": 0.06, "isotope": "2H", "quadrupole_coupling_size_MHz": 0.197, "highest_NQR_line_MHz": 0.151}, "H7": {"Vzz_1e21_V_per_m2": 2.9, "asymmetry": 0.05, "isotope": "2H", "quadrupole_coupling_size_MHz": 0.2, "highest_NQR_line_MHz": 0.153}, "H8": {"Vzz_1e21_V_per_m2": 2.85, "asymmetry": 0.05, "isotope": "2H", "quadrupole_coupling_size_MHz": 0.197, "highest_NQR_line_MHz": 0.15}, "H9": {"Vzz_1e21_V_per_m2": 2.88, "asymmetry": 0.07, "isotope": "2H", "quadrupole_coupling_size_MHz": 0.199, "highest_NQR_line_MHz": 0.153}, "H10": {"Vzz_1e21_V_per_m2": 3.27, "asymmetry": 0.2, "isotope": "2H", "quadrupole_coupling_size_MHz": 0.226, "highest_NQR_line_MHz": 0.18}, "O": {"Vzz_1e21_V_per_m2": 20.1, "asymmetry": 0.66, "isotope": "17O", "quadrupole_coupling_size_MHz": 12.4, "highest_NQR_line_MHz": 3.48}, "N1": {"Vzz_1e21_V_per_m2": -9.32, "asymmetry": 0.9, "Vzz_axis": "at 35° to its shortest bond (to C)", "isotope": "14N", "quadrupole_coupling_size_MHz": 4.61, "highest_NQR_line_MHz": 4.5}, "N2": {"Vzz_1e21_V_per_m2": -7.91, "asymmetry": 0.06, "Vzz_axis": "towards a neighbouring C", "isotope": "14N", "quadrupole_coupling_size_MHz": 3.91, "highest_NQR_line_MHz": 2.99}, "S": {"Vzz_1e21_V_per_m2": -19.5, "asymmetry": 0.91, "isotope": "33S", "quadrupole_coupling_size_MHz": 32.7, "highest_NQR_line_MHz": 18.4}}}, "structure": {"cell": {"a": 6.679, "b": 8.544, "c": 11.229, "alpha": 99.07, "beta": 92.99, "gamma": 90.78}, "sites": [["C", "2i", 0.0187, 0.2015, 0.4662], ["C", "2i", 0.02, 0.9914, 0.1848], ["C", "2i", 0.0302, 0.7736, 0.6516], ["C", "2i", 0.0758, 0.7121, 0.4382], ["C", "2i", 0.076, 0.1377, 0.2462], ["C", "2i", 0.1356, 0.9031, 0.0893], ["C", "2i", 0.1574, 0.1016, 0.7969], ["C", "2i", 0.1681, 0.2511, 0.8713], ["C", "2i", 0.1717, 0.6617, 0.6732], ["C", "2i", 0.2175, 0.6006, 0.4596], ["C", "2i", 0.244, 0.2244, 0.2185], ["C", "2i", 0.2655, 0.5759, 0.577], ["C", "2i", 0.3125, 0.0615, 0.719], ["C", "2i", 0.3249, 0.3584, 0.8686], ["C", "2i", 0.469, 0.1688, 0.7155], ["C", "2i", 0.4754, 0.316, 0.7895], ["H", "2i", 0.035, 0.7293, 0.3465], ["H", "2i", 0.1309, 0.1157, 0.4828], ["H", "2i", 0.2105, 0.6439, 0.7649], ["H", "2i", 0.2867, 0.53, 0.3846], ["H", "2i", 0.3123, 0.947, 0.6623], ["H", "2i", 0.3313, 0.4724, 0.9269], ["H", "2i", 0.3737, 0.4878, 0.5942], ["H", "2i", 0.4022, 0.6005, 0.2128], ["H", "2i", 0.4119, 0.863, 0.3452], ["H", "2i", 0.4939, 0.8852, 0.9383], ["O", "2i", 0.3677, 0.84, 0.9609], ["N", "2i", 0.2972, 0.9533, 0.0486], ["N", "2i", 0.3732, 0.3111, 0.2049], ["S", "2i", 0.0325, 0.7137, 0.0343]], "relaxed_in": "r²SCAN+rVV10", "starting_structure": "a measured one from the Crystallography Open Database"}, "ground_state": {"method": "r²SCAN+rVV10", "program": "dft", "energy_above_hull_meV_per_atom": 316, "magnetic_order": "none"}, "notes_on_the_results": {"notes": ["By Löwdin's projections, N1's p orbital along the axis of Vzz holds 1.50 electrons, and the two across it 1.07 each on average; N2's p orbital along the axis of Vzz holds 1.49 electrons, and the two across it 1.11 each on average. These counts move charge from anions to cations, so they compare only between sites with like neighbours, and to about 0.03 electron. In our tests such counts followed large changes of a gradient, but not always those of about 10%.", "Where the asymmetry is near 1, Vzz's sign and axis say little.", "The remaining notes are on the crystal's structure and ground state.", "In our tests on crystals of molecules, so narrow a gap in r²SCAN+rVV10 was typically 25 to 40% narrower than HSE06's, which may itself be too narrow."]}, "run_times": {"this_property": ["r²SCAN+rVV10 single point with electric field gradients (60 atoms, 72 k-points): 22 s on 16 vCPUs (AMD EPYC).", "r²SCAN+rVV10 single point (60 atoms, 72 k-points): 49 s on 16 vCPUs (AMD EPYC).", "Together these used 19 vCPU-minutes."]}}